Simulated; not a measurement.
{"film": "amorphous SnO₂", "gas": "HCl", "bond": "Sn–O", "reaction": "Sn–O + HCl → Sn–Cl + H–O", "method": "Plane-wave PAW DFT in VASP 6.6.1, at Γ, in fixed periodic cells with one molecule and no spin. The learned potential PET-MAD, with D3(BJ), proposed paths from each bond's roomiest sides, chose the bonds that DFT repeats, and chose the optimiser's steps. r²SCAN+rVV10 converged every minimum and saddle on its own forces at 400 eV, and relaxed down both sides of each saddle. Vibrations, and the energies that an outcome or a doubt quotes, are also at those settings. The other energies are single points at those structures, at 600 eV and with harder PAW datasets for most non-metals, in r²SCAN+rVV10, r²SCAN, rev-vdW-DF2 and PBE0-D3(BJ), of which the last three may prefer other structures. The top and the products were also tried as a triplet and with opposed spins, in r²SCAN+rVV10.", "cells": "The film is modelled by 6 periodic cells, with no surface, which were chosen from 8 for a low energy and a wide gap. First the learned potential PET-MAD-S 1.6 quenched them from the melt at a median of about 60 K/ps, with springs to keep hot anions from pairing. r²SCAN, in an earlier build of our DFT code, then aged each by keeping whichever of over 100 local disturbances lowered it, and r²SCAN+rVV10 relaxed it to zero stress. This record uses 3 of them, with their atoms relaxed again in VASP.", "atoms_in_a_cell": {"O": 70, "Sn": 35}, "check_against_measurements": "These reactions missed our check against the literature, which is thin, and covers only H₂O and H₂ at Si–O, Ge–O, Si–Si and Si–N. With zero-point energies, r²SCAN+rVV10's lowest energies of reaction were 0.5 to 1.6 eV under four measured enthalpies, in silica, a sodium silicate and amorphous silicon, with one sign right. That mean error of 1.1 eV, or 530% of their size, misses both our first mark of 35% and the looser 0.3 eV that replaced it. Looking afterwards, we found each measured value between our lowest and typical ones, so these quickly made cells' most strained bonds are probably weaker than those that such measurements see. Only two of three measured orders were right, as H₂ came out harder to free from silicon than from its nitride. Two barriers met their mark of 25% on average, which says little: H₂'s release from silicon was 36% too high, and SiO₂'s typical barrier for H₂O matched a value that a model only extrapolates from the growth of cracks.", "known_errors": "In 14 such reactions of small molecules, all four functionals put the top too low against CCSD(T), by 0.16 to 0.23 eV on average (12 to 18%). So their agreement doesn't bound the error, and a rate may be 10³ to 10⁴ times too high at 25 °C, though tunnelling would raise the true one. Their energies of reaction were 0.03 to 0.05 eV off (4 to 8%). At 26 bonds in films, none of them a sulphide or selenide, our second DFT code agreed in r²SCAN+rVV10 to about 0.01 eV (1 to 2%). So did a 2×2×2 mesh, but for In₂O₃ and silicon's Si–Si, where it was 0.05 to 0.08 eV higher (3 to 13%). The search can miss the molecule's lowest pose near a bond, which leaves a barrier too low. The rest is by the learned potential. In a cell twice as wide, tops moved by 0.05 eV on average (3%) and products by 0.08 eV (13%), mostly down. The choice of random bonds leaves a typical value unsure by about 0.2 eV (11% of a top, and 27% of an energy of reaction), and a lowest value depends on these cells' few most strained bonds. The search is less sure in a film with a metal. In three of six such cases, twice the effort found a top or products 0.3 to 0.4 eV lower (about half the lowest values' mean size). It moved medians by up to 0.4 eV (45% of their mean size) for H₂O, and by up to 1.9 eV (160%) for HBr in Al₂O₃, so a large molecule's typical values in a dense film mean little.", "definitions": "The molecule H–Y splits across one of the film's bonds M–X, to give M–Y and X–H. Here M is Sn, X is O, and Y is the molecule's Cl. At a metal, Y usually ends among several cations, of which M is only one and needn't be the nearest, so a film's different bonds can give much the same products. Energies over the free gas include the strain of making room in a cell of fixed volume, which a surface would spare, and which can outweigh the bonds' own energies in a dense film or for a large molecule. The molecule reacts alone, inside the film. A second molecule, a surface, a charge or a radical can lower the barrier greatly. Other reactions, as where H goes to an atom that isn't bonded to M, weren't searched, and may be easier or end lower. These products too may lie lower once they have moved further apart. The top is the path's highest saddle, and the barrier counts from the lowest minimum found before it, which is usually the intact molecule near the bond or bound to M. Its way through the film to that minimum isn't included, and may be the slower step. The potential also proposed other forms of the molecule and of the products near the path's two ends, and the ways between those and the path weren't followed. The energy of reaction is that of the products' lowest form found. Where the film relaxed lower once the gas was taken away, energies count from that. Rates are for one bond, by harmonic transition-state theory, with no tunnelling or back reaction. Only the molecule, M, X and X's own H vibrate, none more softly than 60 cm⁻¹. A prefactor goes with the barrier as given, and so holds the zero-point term. The rate at 1 bar is the rate once there times the chance that a molecule is there, in equilibrium with an ideal gas, and free energies have each gas at 1 bar. The film needn't last at these temperatures.", "search": "The cells have 619 such bonds. The potential searched 24 at random, and 24 more whose tops or products were their cell's lowest in a quicker look at the rest. At the random ones it found the molecule falling apart once it was put there at 12, the molecule splitting at another bond first at 5, products that didn't last at 4, no path at 2 and a saddle at 1. Those counts aren't DFT's.", "summary_eV": {"the lowest top over the free gas": {"note": "Of the 6 bonds studied, the molecule falls apart with no barrier once it's put there at 4 and falls apart from a start with the bond already open at 2. The lowest start from which it falls apart lies about 0.9 eV over the free gas, in r²SCAN+rVV10. By the potential, the molecule splits at another bond first at 5 of 24 random bonds, so it may have easier ways to react."}, "the barrier at the bond with the lowest top": {"note": "Of the 6 bonds studied, the molecule falls apart with no barrier once it's put there at 4 and falls apart from a start with the bond already open at 2. By the potential, the molecule splits at another bond first at 5 of 24 random bonds, so it may have easier ways to react."}, "the lowest energy of reaction": {"r²SCAN+rVV10": -0.51, "r²SCAN": -0.12, "rev-vdW-DF2": -0.05, "PBE0-D3(BJ)": -0.72, "note": "M and X stay bonded."}, "a typical top over the free gas": {"note": "Of the 3 typical bonds studied, the molecule falls apart from a start with the bond already open at 2 and falls apart with no barrier once it's put there at 1."}, "a typical barrier": {"note": "None is given at a metal, where it would mostly measure dragging a bound molecule from another cation to a crowded bond."}, "a typical energy of reaction": {"r²SCAN+rVV10": 2.19, "r²SCAN": 2.61, "rev-vdW-DF2": 2.42, "PBE0-D3(BJ)": 2.01, "note": "It's over 3 bonds. The potential found a path of this reaction's own at only 13 of 24 random bonds. M and X stay bonded at 2 of them. A doubt at one of them: With the gas taken from the path's start, the film relaxes to a form 0.40 eV over its first, so energies over the bare film may be too high by as much. A doubt at one of them: With the gas taken from the path's start, the film relaxes to a form 2.42 eV over its first, so energies over the bare film may be too high by as much."}}, "methods_agree_on": {"the sign of the lowest energy of reaction": true, "the sign of a typical energy of reaction": true, "the order of their energies of reaction": false}, "bonds": [{"cell": 1, "atoms_M_and_X": [86, 1], "chosen_for": "low products", "outcome": "Once put beside the bond, the molecule falls apart with no barrier. It was let go from a structure that the potential had relaxed with the molecule held together, which is no minimum, and which r²SCAN+rVV10 at 400 eV puts about 1.8 eV over the free gas. M and X stay bonded in the products.", "over_the_free_gas_and_the_bare_film_eV": {"products": {"r²SCAN+rVV10": -0.51, "r²SCAN": -0.12, "rev-vdW-DF2": -0.05, "PBE0-D3(BJ)": -0.72}}, "r²SCAN+rVV10": {"zero-point_energies_to_add_eV": {"products": 0.17}, "bare_film": {"M's_neighbours_Å": "O 1.95, O 1.97, O 2.01, O 2.05, O 2.20", "X's_neighbours_Å": "Sn 1.95, Sn 1.97", "angles_at_X_from_M_degrees": [142], "distances_Å": {"M–X": 1.97}, "Bader_charges": {"M": 2.5, "X": -1.26}, "gap_at_Γ_eV": {"r²SCAN+rVV10": 1.26, "PBE0-D3(BJ)": 3.08}}, "products": {"distances_Å": {"M–X": 2.13, "M–Y": 2.46, "Y–H": 3.22, "X–H": 1.02}, "Bader_charges": {"M": 2.52, "X": -1.31, "Y": -0.59, "H": 0.65}, "Y's_neighbours_Å": "Sn 2.43, Sn 2.46", "other_bonds_changed": {"made": {"O–Sn": 1, "Sn–Cl(Y)": 1}}, "gap_at_Γ_eV": {"r²SCAN+rVV10": 1.31, "PBE0-D3(BJ)": 3.05}}, "atoms_about_M_in_the_products_Å": "Sn(M) 0.00 0.00 0.00; O 1.45 -1.18 0.50; O -1.08 -0.30 1.70; O -0.15 0.31 -2.03; O -1.44 -1.43 -0.62; O(X) 1.11 1.82 -0.14; Cl(Y) -1.73 1.71 -0.36; H(H) 1.39 1.95 -1.11; O 2.20 0.83 2.28; O 0.36 2.77 2.34; O 3.78 0.40 -0.32; Sn 0.81 1.06 -3.63; O 1.98 2.32 -2.44; Sn 1.18 3.68 0.67; O -2.43 2.29 2.37; Sn -4.12 1.57 -0.76; Sn 3.77 1.27 -2.15; O 3.08 3.28 1.36; O -3.42 3.44 -1.07; O 1.84 4.63 -1.01; Sn 1.12 4.27 -2.88", "rates": {"25 °C": {"free_energy_of_reaction_eV": 0.12}, "400 °C": {"free_energy_of_reaction_eV": 0.77}, "900 °C": {"free_energy_of_reaction_eV": 1.61}}}}, {"cell": 1, "atoms_M_and_X": [86, 38], "chosen_for": "a low top", "outcome": "Once put beside the bond, the molecule falls apart with no barrier. It was let go from a structure that the potential had relaxed with the molecule held together, which is no minimum, and which r²SCAN+rVV10 at 400 eV puts about 1.3 eV over the free gas. M and X stay bonded in the products.", "over_the_free_gas_and_the_bare_film_eV": {"products": {"r²SCAN+rVV10": 0.27, "r²SCAN": 0.66, "rev-vdW-DF2": 0.66, "PBE0-D3(BJ)": 0.1}}, "r²SCAN+rVV10": {"zero-point_energies_to_add_eV": {"products": 0.17}, "bare_film": {"M's_neighbours_Å": "O 1.95, O 1.97, O 2.01, O 2.05, O 2.20", "X's_neighbours_Å": "Sn 2.05, Sn 2.06, Sn 2.07", "angles_at_X_from_M_degrees": [106, 126], "distances_Å": {"M–X": 2.05}, "Bader_charges": {"M": 2.5, "X": -1.26}, "gap_at_Γ_eV": {"r²SCAN+rVV10": 1.26, "PBE0-D3(BJ)": 3.08}}, "products": {"distances_Å": {"M–X": 2.33, "M–Y": 2.52, "Y–H": 1.9, "X–H": 0.99}, "Bader_charges": {"M": 2.48, "X": -1.3, "Y": -0.61, "H": 0.64}, "Y's_neighbours_Å": "Sn 2.48, Sn 2.52", "other_bonds_changed": {"made": {"O–Sn": 1, "Sn–Cl(Y)": 1}}, "gap_at_Γ_eV": {"r²SCAN+rVV10": 1.33, "PBE0-D3(BJ)": 3.08}}, "atoms_about_M_in_the_products_Å": "Sn(M) 0.00 0.00 0.00; O 1.39 -1.31 0.37; O 1.02 1.67 -0.36; O -1.14 -0.40 1.63; O -1.45 -1.40 -0.74; O(X) -0.46 0.44 -2.24; Cl(Y) -1.91 1.62 -0.33; H(H) -1.10 1.16 -2.00; O 0.45 -2.28 -2.40; Sn -1.43 -1.39 -2.84; O 2.22 -0.14 -3.12; Sn 0.71 1.04 -3.84; O -2.53 2.21 2.25; O -0.92 4.23 0.65; O -0.40 -0.55 -4.48; Sn -4.31 1.48 -0.95; O -0.28 2.86 -3.93; O -3.54 3.33 -1.23", "rates": {"25 °C": {"free_energy_of_reaction_eV": 0.88}, "400 °C": {"free_energy_of_reaction_eV": 1.5}, "900 °C": {"free_energy_of_reaction_eV": 2.3}}}}, {"cell": 1, "atoms_M_and_X": [95, 56], "chosen_for": "being typical", "outcome": "With the bond already open, the molecule falls apart. It was let go from a structure that the potential had relaxed with the molecule held together, which is no minimum, and which r²SCAN+rVV10 at 400 eV puts about 4.0 eV over the free gas. The products' lowest form is 0.53 eV under the path's own end.", "over_the_free_gas_and_the_bare_film_eV": {"products": {"r²SCAN+rVV10": 2.07, "r²SCAN": 2.46, "rev-vdW-DF2": 2.51, "PBE0-D3(BJ)": 1.7}}, "r²SCAN+rVV10": {"zero-point_energies_to_add_eV": {"products": 0.17}, "bare_film": {"M's_neighbours_Å": "O 2.04, O 2.05, O 2.07, O 2.09, O 2.09, O 2.17", "X's_neighbours_Å": "Sn 2.05, Sn 2.05, Sn 2.10", "angles_at_X_from_M_degrees": [102, 130], "distances_Å": {"M–X": 2.05}, "Bader_charges": {"M": 2.55, "X": -1.29}, "gap_at_Γ_eV": {"r²SCAN+rVV10": 1.26, "PBE0-D3(BJ)": 3.08}}, "products": {"distances_Å": {"M–X": 3.08, "M–Y": 2.52, "Y–H": 3.04, "X–H": 1.02}, "Bader_charges": {"M": 2.51, "X": -1.33, "Y": -0.63, "H": 0.66}, "Y's_neighbours_Å": "Sn 2.52, Sn 2.62", "other_bonds_changed": {"made": {"O–Sn": 4, "O–Sn(M)": 1, "Sn–Cl(Y)": 1}, "parted": {"O–Sn": 3}}, "gap_at_Γ_eV": {"r²SCAN+rVV10": 1.18, "PBE0-D3(BJ)": 2.96}}, "atoms_about_M_in_the_products_Å": "Sn(M) 0.00 0.00 0.00; O -0.68 -0.89 1.65; O -1.23 -1.36 -0.87; O 0.83 0.85 -1.70; O 1.51 -1.50 -0.68; O 1.82 0.11 1.30; O -2.00 0.96 -0.46; Cl(Y) -0.24 1.93 1.60; H(H) 1.41 1.92 -0.95; O(X) 1.60 2.62 -0.23; Sn 2.55 -0.56 -2.16; Sn 2.89 1.80 1.11; O -0.98 3.16 -1.43; Sn -0.16 2.15 -3.03; O 3.59 0.76 -0.89; Sn 0.59 4.29 -0.70; Sn -2.09 1.88 3.44; O -2.67 3.18 1.86; O 1.20 3.75 -2.58; O -0.39 2.49 4.30; O 4.01 3.21 0.32; O 1.78 5.17 0.72", "rates": {"25 °C": {"free_energy_of_reaction_eV": 2.69}, "400 °C": {"free_energy_of_reaction_eV": 3.31}, "900 °C": {"free_energy_of_reaction_eV": 4.13}}}, "doubts": ["Some of these results are doubtful; see the notes after them."], "notes_on_the_results": {"doubts": ["With the gas taken from the path's start, the film relaxes to a form 0.40 eV over its first, so energies over the bare film may be too high by as much."]}}, {"cell": 2, "atoms_M_and_X": [80, 7], "chosen_for": "being typical", "outcome": "Once put beside the bond, the molecule falls apart with no barrier. It was let go from a structure that the potential had relaxed with the molecule held together, which is no minimum, and which r²SCAN+rVV10 at 400 eV puts about 4.6 eV over the free gas. The products' lowest form is 0.24 eV under the path's own end. M and X stay bonded in the products.", "over_the_free_gas_and_the_bare_film_eV": {"products": {"r²SCAN+rVV10": 2.42, "r²SCAN": 2.83, "rev-vdW-DF2": 2.64, "PBE0-D3(BJ)": 2.25}}, "r²SCAN+rVV10": {"zero-point_energies_to_add_eV": {"products": 0.16}, "bare_film": {"M's_neighbours_Å": "O 2.00, O 2.01, O 2.02, O 2.07, O 2.08", "X's_neighbours_Å": "Sn 2.04, Sn 2.07, Sn 2.16", "angles_at_X_from_M_degrees": [113, 128], "distances_Å": {"M–X": 2.07}, "Bader_charges": {"M": 2.54, "X": -1.28}, "gap_at_Γ_eV": {"r²SCAN+rVV10": 1.05, "PBE0-D3(BJ)": 2.87}}, "products": {"distances_Å": {"M–X": 2.05, "M–Y": 2.35, "Y–H": 3.49, "X–H": 1.03}, "Bader_charges": {"M": 2.45, "X": -1.32, "Y": -0.58, "H": 0.65}, "Y's_neighbours_Å": "Sn 2.35, Sn 2.72, Sn 2.94", "other_bonds_changed": {"made": {"O–Sn": 11, "Sn–Cl(Y)": 1}, "parted": {"O–Sn": 8, "O(X)–Sn": 1, "O–Sn(M)": 1}}, "gap_at_Γ_eV": {"r²SCAN+rVV10": 0.94, "PBE0-D3(BJ)": 2.74}}, "atoms_about_M_in_the_products_Å": "Sn(M) 0.00 0.00 0.00; O 1.51 0.12 -1.23; O 0.74 -0.63 1.77; O -0.63 -1.29 -1.44; O(X) -0.02 1.95 0.63; Cl(Y) -2.30 0.28 0.37; H(H) 0.53 1.98 1.50; O -1.22 2.28 -1.65; O -1.90 -1.85 2.05; Sn 0.15 3.46 -0.70; O 1.34 2.11 2.62; O -1.58 1.36 2.97; O 3.33 1.42 0.66; O 2.15 3.13 -0.74; Sn 2.21 0.29 3.24; O -3.63 -2.02 -0.75; O -3.61 0.03 -2.29; Sn -3.63 1.90 -1.36; Sn -2.84 2.63 2.05; Sn 2.77 3.24 1.50; Sn -0.31 2.66 3.97; O -4.81 0.66 -0.23; O 1.21 4.62 1.07; O -1.33 3.97 2.76", "rates": {"25 °C": {"free_energy_of_reaction_eV": 3.04}, "400 °C": {"free_energy_of_reaction_eV": 3.67}, "900 °C": {"free_energy_of_reaction_eV": 4.5}}}, "doubts": ["Some of these results are doubtful; see the notes after them."], "notes_on_the_results": {"doubts": ["With the gas taken from the path's start, the film relaxes to a form 2.42 eV over its first, so energies over the bare film may be too high by as much."]}}, {"cell": 2, "atoms_M_and_X": [87, 6], "chosen_for": "being typical", "outcome": "With the bond already open, the molecule falls apart. It was let go from a structure that the potential had relaxed with the molecule held together, which is no minimum, and which r²SCAN+rVV10 at 400 eV puts about 3.8 eV over the free gas. The products' lowest form is 0.80 eV under the path's own end. M and X stay bonded in the products.", "over_the_free_gas_and_the_bare_film_eV": {"products": {"r²SCAN+rVV10": 2.09, "r²SCAN": 2.53, "rev-vdW-DF2": 2.1, "PBE0-D3(BJ)": 2.08}}, "r²SCAN+rVV10": {"zero-point_energies_to_add_eV": {"products": 0.19}, "bare_film": {"M's_neighbours_Å": "O 2.01, O 2.07, O 2.07, O 2.07, O 2.15, O 2.22, O 2.46", "X's_neighbours_Å": "Sn 2.06, Sn 2.13, Sn 2.22", "angles_at_X_from_M_degrees": [113, 139], "distances_Å": {"M–X": 2.22}, "Bader_charges": {"M": 2.58, "X": -1.29}, "gap_at_Γ_eV": {"r²SCAN+rVV10": 1.05, "PBE0-D3(BJ)": 2.87}}, "products": {"distances_Å": {"M–X": 2.33, "M–Y": 2.62, "Y–H": 3.52, "X–H": 0.98}, "Bader_charges": {"M": 2.58, "X": -1.3, "Y": -0.65, "H": 0.62}, "Y's_neighbours_Å": "Sn 2.62, Sn 2.64, Sn 2.65, Sn 2.90", "other_bonds_changed": {"made": {"Sn–Cl(Y)": 2}, "parted": {"O(X)–Sn": 1}}, "gap_at_Γ_eV": {"r²SCAN+rVV10": 1.0, "PBE0-D3(BJ)": 2.72}}, "atoms_about_M_in_the_products_Å": "Sn(M) 0.00 0.00 0.00; O -0.59 -1.37 -1.34; O 1.24 -1.31 0.92; O -0.76 0.94 1.70; O 0.78 0.43 -1.91; O 1.63 1.31 0.76; O(X) -2.14 0.55 -0.75; O -1.60 -1.39 1.06; Cl(Y) -0.50 2.52 -0.50; H(H) -2.55 -0.31 -0.98; Sn -2.73 0.13 1.62; Sn 0.49 2.44 2.23; Sn -1.42 -3.07 -1.15; Sn -2.05 1.28 -2.85; O -1.29 -0.36 -3.67; O -0.36 2.50 -3.27; O 1.60 3.84 1.05; O -3.54 2.03 1.36; Sn -2.99 3.33 -0.11; O -4.43 -0.58 0.29; O -0.80 4.06 1.95; O -3.76 0.12 -2.69; O -3.37 -2.60 -1.90; O -2.78 3.12 -2.19; Sn -1.01 4.29 -2.40; O -1.58 4.87 -0.44; Sn -5.27 0.23 -1.38", "rates": {"25 °C": {"free_energy_of_reaction_eV": 2.74}, "400 °C": {"free_energy_of_reaction_eV": 3.37}, "900 °C": {"free_energy_of_reaction_eV": 4.18}}}}, {"cell": 3, "atoms_M_and_X": [80, 65], "chosen_for": "a low top", "outcome": "Once put beside the bond, the molecule falls apart with no barrier. It was let go from a structure that the potential had relaxed with the molecule held together, which is no minimum, and which r²SCAN+rVV10 at 400 eV puts about 0.9 eV over the free gas. M and X stay bonded in the products.", "over_the_free_gas_and_the_bare_film_eV": {"products": {"r²SCAN+rVV10": -0.34, "r²SCAN": 0.07, "rev-vdW-DF2": -0.05, "PBE0-D3(BJ)": -0.4}}, "r²SCAN+rVV10": {"zero-point_energies_to_add_eV": {"products": 0.17}, "bare_film": {"M's_neighbours_Å": "O 1.92, O 2.03, O 2.04, O 2.11, O 2.23, O 2.28", "X's_neighbours_Å": "Sn 1.92, Sn 1.96", "angles_at_X_from_M_degrees": [140], "distances_Å": {"M–X": 1.92}, "Bader_charges": {"M": 2.54, "X": -1.24}, "gap_at_Γ_eV": {"r²SCAN+rVV10": 1.21, "PBE0-D3(BJ)": 3.02}}, "products": {"distances_Å": {"M–X": 2.07, "M–Y": 2.45, "Y–H": 3.74, "X–H": 0.98}, "Bader_charges": {"M": 2.51, "X": -1.3, "Y": -0.56, "H": 0.66}, "Y's_neighbours_Å": "Sn 2.45, Sn 2.75", "other_bonds_changed": {"made": {"Sn–Cl(Y)": 1}}, "gap_at_Γ_eV": {"r²SCAN+rVV10": 1.09, "PBE0-D3(BJ)": 2.81}}, "atoms_about_M_in_the_products_Å": "Sn(M) 0.00 0.00 0.00; O -0.81 1.85 0.18; O(X) 0.89 -1.72 0.72; O -1.66 -1.00 0.74; O 1.55 1.00 1.01; O -1.29 -0.21 -1.68; Cl(Y) 1.90 -0.30 -1.52; H(H) 0.69 -1.82 1.68; O -0.25 -0.10 2.73; Sn -1.83 -1.29 2.78; O 0.50 0.55 -3.62; Sn 1.25 -3.51 -0.27; O 0.97 -2.95 -2.23; O -0.68 -4.09 0.21; Sn 1.03 -1.53 -3.82; O 4.30 -0.23 0.11; O -0.53 -2.83 3.22; O 3.13 -1.41 2.68; O 3.14 -3.09 0.30; O 1.46 -4.28 1.70; O 4.32 -1.50 -2.15", "rates": {"25 °C": {"free_energy_of_reaction_eV": 0.29}, "400 °C": {"free_energy_of_reaction_eV": 0.91}, "900 °C": {"free_energy_of_reaction_eV": 1.72}}}}], "run_times": ["r²SCAN+rVV10 relaxation of the film alone, in VASP, 3 runs (105 atoms): 371 to 529 s each on 16 vCPUs (AMD EPYC).", "a search for the reaction's paths with the learned potential PET-MAD and D3(BJ), 3 runs (107 atoms): 6,995 to 7,727 s each on 8 vCPUs (AMD EPYC).", "r²SCAN+rVV10 search for the saddle and its two sides, in VASP, with the learned potential PET-MAD choosing the steps, 6 runs (107 atoms): 948 to 1,938 s each on 16 vCPUs (AMD EPYC).", "r²SCAN+rVV10 relaxation of the products, in VASP, with the learned potential PET-MAD choosing the steps, 6 runs (107 atoms): 370 to 958 s each on 16 vCPUs (AMD EPYC, Intel Xeon).", "single points in r²SCAN+rVV10, then rev-vdW-DF2, then r²SCAN, then PBE0-D3(BJ), in VASP, 10 runs (2 to 107 atoms): 176 to 11,745 s each on 16 vCPUs (AMD EPYC, Intel Xeon).", "r²SCAN+rVV10 vibrations of the reacting atoms, by finite differences, in VASP, 12 runs (105 to 107 atoms): 1,334 to 4,556 s each on 16 vCPUs (AMD EPYC, Intel Xeon).", "r²SCAN+rVV10 single points with no spin, opposed spins and as a triplet, in VASP, 6 runs (107 atoms): 1,126 to 3,568 s each on 16 vCPUs (AMD EPYC, Intel Xeon).", "r²SCAN+rVV10 relaxation of the film once the gas is taken out, in VASP, with the learned potential PET-MAD choosing the steps, 6 runs (105 atoms): 694 to 1,987 s each on 16 vCPUs (AMD EPYC, Intel Xeon).", "r²SCAN+rVV10 relaxation and vibrations of the free gas, in VASP (2 atoms): 303 s on 16 vCPUs (Intel Xeon)."]}